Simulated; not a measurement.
{"property": "formation energy and charge levels of a defect in a 2D semiconductor or insulator", "host": "monolayer SnS₂ (1T)", "formula": "SnS2", "defect": "Ag on a site of Sn", "symbol": "Ag_Sn", "series": ["Atoms on a site of Sn, in monolayer SnS₂, with what is put in changing", "Monolayers with Ag on the site of a cation, with the host changing"], "method": "Plane-wave PAW DFT in our DFT code, on a free-standing monolayer that repeats only in its plane, with no symmetry and no vibrations. r²SCAN+rVV10 made 80 rough relaxations in a cell of 36 sites at one k-point, from different sites, remade bonds, random moves and net spins, and from the lowest neutral shapes among 120 relaxations in the learned potential PET-MAD and in another. r²SCAN+rVV10 relaxed the lowest few at each charge in the main cell of 108 sites at Γ, and HSE06, which has no dispersion here, relaxed the lowest few of those, and each charge's shape at the next. r²SCAN+rVV10 also tried HSE06's lowest. rev-vdW-DF2 relaxed only r²SCAN+rVV10's lowest, or failing that HSE06's. Each of these three functionals has its own lattice, which is held. Forces were brought under 0.025 eV/Å. The charges from −2 to +2 were tried. The screened hybrid is a single point on HSE06's structure. It is r²SCAN with a share of exact exchange that follows the sheet's calculated screening, from 13% at short range to 100% at long range. Spin–orbit coupling is only in the values that name it, which are single points with any moment along the normal. Each listed charge's lowest state in the main cell was tested by our DFT code's search for lower electronic states. A charged cell is corrected to a lone defect by our own form of the dielectric-slab correction (after Komsa and others, Phys. Rev. X 4, 031044), with r²SCAN+rVV10's static polarisabilities and the far atoms' potentials. The large cell has 192 sites.", "lab_check_and_known_error": "This kind missed its lab check for levels, sites and ionisation energies, and passed it for the type of doping. The levels were measured by tunnelling in Mo and W dichalcogenides on substrates, while these sheets are free, and are themselves uncertain by 0.1 to 0.35 eV. With spin–orbit shifts added, HSE06's one-electron levels missed 21 measured depths by 0.30 eV on average (14% of the gap, against a mark of 10%), mostly by being shallower, and ordered 87% of clearly different pairs rightly. Its charge transition levels missed 12 by 0.29 eV (15%), the screened hybrid's by 0.27 (14%), and both ordered only 55% rightly. HSE06 had the measured type of doping in 24 of 26 cases, and the site, shape or spin in 10 of 14, some of them measured on thicker crystals, and two hosts' ionisation energies missed by 3% on average. Before doubtful measurements were set aside those were 25 of 29, 10 of 15 and, for three hosts, 6%. No formation energy was checked against a measurement. In r²SCAN+rVV10, and mostly in Mo and W dichalcogenides, a cell about twice as large moved formation energies and levels by 0.02 eV on average (under 1% of the mean energy or gap), though a shallow carrier's can move by 0.2. In that functional VASP repeated 49 formation energies to 0.02 eV on average (0.7% of their mean size), and 99 levels to under 0.01 eV (0.3% of the gap). In 59 cases from across this kind, a search with three times the starts found an HSE06 state that was over 0.1 eV lower (4% of a typical gap) at 10 of 195 charges, by up to 0.85 eV, though at none in a Mo or W dichalcogenide.", "definitions": "A defect counts as named while its guests stay near their sites and no other atom leaves its own by most of a bond. Other defects of the same atoms, such as swaps, weren't searched in full. Charge transition levels are thermodynamic, between the lowest shapes and spins found at each charge, and include the weakly screened energy of charging a sheet in vacuum. Of the band gaps, only the screened hybrid's and G₀W₀'s have that energy too, so a level just beyond another method's edge (a negative depth) can be inside a free sheet's gap. The screened hybrid's depths can be a few tenths of an eV too large, as its gap is mostly wider than G₀W₀'s and lacks spin–orbit coupling. A substrate or a dielectric would narrow the gap, and make donors and acceptors shallower. A carrier spreads over the cell if its mean weight on the outer half of the atoms is over 60% of that on all. A charge that is only such a carrier isn't counted, and a method that doesn't hold a charge has no value for its levels. A defect that is positive at mid-gap acts as a donor, and one that is negative as an acceptor, while a neutral one may still be a deep trap. There two charges are given where a level lies within 0.1 eV, and a neutral defect's spread carrier counts as given up. The screening length is 2π times the in-plane polarisability. One-electron levels are Kohn–Sham eigenvalues above that method's valence band, aligned by the far atoms with no charge correction. They're among the ten bands on either side of the last filled one, less those that spread over the cell. Without spin or spin–orbit coupling each holds two electrons. HSE06's solid reservoirs have r²SCAN+rVV10's cells, which are scaled to its own minimum unless they hold layers, chains or molecules. In a limit that is rich in one of the host's elements, the monolayer sets the other's, and no further compound is considered. A method in which the monolayer is unstable against its elements has no such limits. Heights count from the bent sheet, and nearest atoms are in Å from the defect's middle, with z along the normal. Moments are Hirshfeld's. A small v is a vacancy.", "notes": ["Ag_Sn(+1) is counted, in r²SCAN+rVV10 and the runs that start from it, with another shape. There: One Ag lies on a site of Sn, with 6 S at 2.47 Å.", "In the screened hybrid the charge +2 isn't listed as stable, since it's the lowest only at Fermi levels where the perfect sheet itself traps carriers, or within 0.05 eV of those."], "host_values": {"lattice_constants_Å": {"HSE06": [3.66], "r²SCAN+rVV10": [3.655], "rev-vdW-DF2": [3.683]}, "bonds_in_HSE06_Å": {"Sn–S": [2.56]}, "band_gap_eV": {"HSE06": 2.52, "screened hybrid": 3.58, "r²SCAN+rVV10": 1.95, "rev-vdW-DF2": 1.48, "r²SCAN+rVV10 with spin–orbit coupling": 1.96, "G₀W₀ from r²SCAN, on HSE06's structure": 3.38}, "valence_band_from_the_vacuum_eV": {"HSE06": -7.44, "screened hybrid": -8.03, "r²SCAN+rVV10": -7.11, "rev-vdW-DF2": -6.95, "r²SCAN+rVV10 with spin–orbit coupling": -7.11}, "static_screening_length_in_r²SCAN+rVV10_Å": 46.2, "carriers_trapped_by_the_perfect_sheet": {"about": "In the same cells and methods, the sheet with no defect was searched for a pair of holes or of electrons that traps itself, from joined atoms and broken bonds, and in HSE06 for a single carrier, from a few distortions. A positive depth means that they are lower trapped than in the band, and a negative one that the state is metastable. No barrier to trapping was calculated, and none of this was checked against a measurement.", "states": [{"carriers": "two holes", "structure_in_HSE06": "Of the host's atoms, these have drawn together: S–S from 3.66 to 2.11 Å. Of the host's atoms, these have drawn apart: S–Sn from 2.56 to 3.73 Å and S–Sn from 2.56 to 3.74 Å. The sheet bends by 0.2 Å across the cell.", "transition": "(+2/0)", "above_the_valence_band_eV": {"HSE06": 0.08, "screened hybrid": 0.51, "r²SCAN+rVV10": -0.37}}]}, "formation_energy_eV_per_formula_unit": {"HSE06": -1.36, "r²SCAN+rVV10": -1.38, "rev-vdW-DF2": -1.11}}, "formation_energy_when_neutral_eV": {"from fcc Ag and α-Sn": {"HSE06": 3.3, "r²SCAN+rVV10": 2.96, "rev-vdW-DF2": 2.56, "r²SCAN+rVV10 in the large cell": 2.99}, "on the two limits": "They are lower bounds, since a guest's own compounds with the host's elements may form first, which can raise them by several eV.", "Sn-rich, with Ag from fcc Ag": {"HSE06": 3.3, "r²SCAN+rVV10": 2.96, "rev-vdW-DF2": 2.56}, "S-rich, with Ag from fcc Ag": {"HSE06": 1.95, "r²SCAN+rVV10": 1.58, "rev-vdW-DF2": 1.45}}, "charge_with_the_Fermi_level_at_mid_gap": {"HSE06": "0", "screened hybrid": "0", "r²SCAN+rVV10": "0", "rev-vdW-DF2": "0"}, "charges_stable_within_the_gap": {"HSE06": [1, 0, -1], "screened hybrid": [1, 0, -1, -2]}, "charge_transition_levels": [{"transition": "(+2/+1)", "caution": "Some of these results are doubtful; see the notes after them.", "from_the_vacuum_eV": {"HSE06": -7.71, "screened hybrid": -7.76, "r²SCAN+rVV10": -7.72, "rev-vdW-DF2": -7.61, "r²SCAN+rVV10 with spin–orbit coupling": -7.71, "r²SCAN+rVV10 in the large cell": -7.71}, "above_the_valence_band_eV": {"HSE06": -0.26, "screened hybrid": 0.27, "r²SCAN+rVV10": -0.6, "rev-vdW-DF2": -0.67, "r²SCAN+rVV10 with spin–orbit coupling": -0.6, "r²SCAN+rVV10 in the large cell": -0.6}, "below_the_conduction_band_eV": {"HSE06": 2.79, "screened hybrid": 3.31, "r²SCAN+rVV10": 2.56, "rev-vdW-DF2": 2.15, "r²SCAN+rVV10 with spin–orbit coupling": 2.56, "r²SCAN+rVV10 in the large cell": 2.55}, "notes_on_the_results": {"caution": ["In HSE06 and the screened hybrid the perfect sheet's own level for trapped holes is deeper than this one or within 0.2 eV of it, so in this step the defect holds them little better, if at all. At the charge +1, r²SCAN+rVV10 has another shape or spin than HSE06, and rev-vdW-DF2 starts from that. At the charge +2 the same atoms were 0.4 eV lower as another defect, in HSE06, which isn't counted. At the charge +1 the same atoms were 0.2 eV lower as another defect, in HSE06, which isn't counted."]}}, {"transition": "(+1/0)", "caution": "Some of these results are doubtful; see the notes after them.", "from_the_vacuum_eV": {"HSE06": -6.52, "screened hybrid": -6.79, "r²SCAN+rVV10": -6.83, "rev-vdW-DF2": -6.71, "r²SCAN+rVV10 with spin–orbit coupling": -6.82, "r²SCAN+rVV10 in the large cell": -6.85}, "above_the_valence_band_eV": {"HSE06": 0.93, "screened hybrid": 1.24, "r²SCAN+rVV10": 0.29, "rev-vdW-DF2": 0.24, "r²SCAN+rVV10 with spin–orbit coupling": 0.29, "r²SCAN+rVV10 in the large cell": 0.27}, "below_the_conduction_band_eV": {"HSE06": 1.6, "screened hybrid": 2.35, "r²SCAN+rVV10": 1.67, "rev-vdW-DF2": 1.25, "r²SCAN+rVV10 with spin–orbit coupling": 1.67, "r²SCAN+rVV10 in the large cell": 1.69}, "notes_on_the_results": {"caution": ["At the charge +1, r²SCAN+rVV10 has another shape or spin than HSE06, and rev-vdW-DF2 starts from that. At the charge +1 the same atoms were 0.2 eV lower as another defect, in HSE06, which isn't counted."]}}, {"transition": "(0/-1)", "from_the_vacuum_eV": {"HSE06": -6.06, "screened hybrid": -6.08, "r²SCAN+rVV10": -5.85, "rev-vdW-DF2": -5.83, "r²SCAN+rVV10 with spin–orbit coupling": -5.85, "r²SCAN+rVV10 in the large cell": -5.86}, "above_the_valence_band_eV": {"HSE06": 1.38, "screened hybrid": 1.95, "r²SCAN+rVV10": 1.27, "rev-vdW-DF2": 1.11, "r²SCAN+rVV10 with spin–orbit coupling": 1.26, "r²SCAN+rVV10 in the large cell": 1.25}, "below_the_conduction_band_eV": {"HSE06": 1.14, "screened hybrid": 1.64, "r²SCAN+rVV10": 0.69, "rev-vdW-DF2": 0.37, "r²SCAN+rVV10 with spin–orbit coupling": 0.69, "r²SCAN+rVV10 in the large cell": 0.7}}, {"transition": "(-1/-2)", "from_the_vacuum_eV": {"HSE06": -4.83, "screened hybrid": -4.89, "r²SCAN+rVV10": -4.69, "rev-vdW-DF2": -4.66, "r²SCAN+rVV10 with spin–orbit coupling": -4.69, "r²SCAN+rVV10 in the large cell": -4.7}, "above_the_valence_band_eV": {"HSE06": 2.61, "screened hybrid": 3.14, "r²SCAN+rVV10": 2.42, "rev-vdW-DF2": 2.29, "r²SCAN+rVV10 with spin–orbit coupling": 2.42, "r²SCAN+rVV10 in the large cell": 2.41}, "below_the_conduction_band_eV": {"HSE06": -0.09, "screened hybrid": 0.45, "r²SCAN+rVV10": -0.47, "rev-vdW-DF2": -0.8, "r²SCAN+rVV10 with spin–orbit coupling": -0.47, "r²SCAN+rVV10 in the large cell": -0.46}}], "agreement_of_the_methods": "HSE06, r²SCAN+rVV10 and rev-vdW-DF2 agree on the sign of the formation energy from the elements, and span 0.74 eV, or 22% of the largest. HSE06, screened hybrid, r²SCAN+rVV10 and rev-vdW-DF2 agree on its charge at mid-gap. From the vacuum, the 4 functionals' (+2/+1) levels span 0.15 eV, or 6% of HSE06's gap. From the vacuum, the 4 functionals' (+1/0) levels span 0.31 eV, or 12% of HSE06's gap. From the vacuum, the 4 functionals' (0/-1) levels span 0.25 eV, or 10% of HSE06's gap. From the vacuum, the 4 functionals' (-1/-2) levels span 0.23 eV, or 9% of HSE06's gap.", "states": [{"charge": 2, "method": "HSE06", "net_spin_μB": 1, "structure": "One S lies 0.44 Å outwards and 1.08 Å sideways from a site of S, with 1 S at 1.99 Å and 1 Ag at 2.44 Å. From it, that site's other neighbours are 2 Sn at 3.01 and 4.04 Å. One Ag lies 0.07 Å sideways from a site of Sn, with 6 S at 2.40, 2.44 (×3), 2.60 and 2.84 Å. Those two sites are 2.56 Å apart. Of the host's atoms, these have drawn apart: S–Sn from 2.56 to 3.82 Å. The sheet bends by 0.2 Å across the cell.", "largest_moments_μB": ["S 0.37", "S 0.29", "S 0.18", "Ag 0.10", "S 0.08", "S -0.07"], "Bader_charges_e": ["S -0.17", "Ag +0.56"], "one_electron_levels_in_the_gap_eV": {"HSE06": ["1.30: up, empty, 77% on S, 20% on Ag", "1.07: down, empty, 82% on S, 15% on Ag", "1.59: down, empty, 82% on S, 15% on Ag"], "r²SCAN+rVV10 with spin–orbit coupling": ["0.02: filled", "0.57: empty", "0.75: empty", "0.93: empty"]}, "charge_correction_eV": 2.41, "nearest_atoms": ["S 0.43 -0.14 -1.88", "Ag -0.22 1.16 0.08", "S 1.63 1.44 -2.06", "S -2.00 2.13 -1.21", "S -0.15 3.16 1.47", "S 1.63 0.08 1.26", "S -2.03 -0.02 1.54", "Sn 1.81 -2.08 -0.04", "Sn -2.28 -2.18 0.32", "S 3.64 -1.18 -1.55", "S -0.15 -3.00 1.33", "S -2.07 -4.07 -1.37", "S 1.62 -4.11 -1.50", "S -3.82 -1.03 -1.29", "Sn -2.06 4.29 0.16", "Sn -3.90 1.09 0.20", "Sn 3.54 0.98 -0.20", "Sn 1.61 4.49 0.24"]}, {"charge": 1, "method": "HSE06", "net_spin_μB": 0, "structure": "One S lies 0.37 Å outwards and 1.21 Å sideways from a site of S, with 1 S at 2.02 Å and 1 Ag at 2.38 Å. From it, that site's other neighbours are 2 Sn at 2.96 and 4.15 Å. One Ag lies 0.08 Å along the normal and 0.08 Å sideways from a site of Sn, with 5 S at 2.38, 2.42 (×2), 2.44 and 2.79 Å. From it, that site's other neighbours are 1 S at 3.07 Å. Those two sites are 2.56 Å apart. Of the host's atoms, these have drawn apart: S–Sn from 2.56 to 3.81 Å. The sheet bends by 0.3 Å across the cell.", "Bader_charges_e": ["S -0.21", "Ag +0.55"], "one_electron_levels_in_the_gap_eV": {"HSE06": ["0.09: filled, 91% on S, 7% on Sn", "0.38: filled, 88% on S, 8% on Ag", "1.83: empty, 76% on S, 20% on Ag"], "r²SCAN+rVV10 with spin–orbit coupling": ["0.71 (×4): empty"]}, "charge_correction_eV": 0.6, "nearest_atoms": ["S 0.27 -0.36 -1.80", "Ag -1.09 -0.36 0.16", "S -0.35 -2.24 -2.16", "S -2.80 0.72 -1.16", "S -2.79 -1.44 1.53", "S 0.80 -1.48 1.22", "Sn 2.70 -0.52 -0.11", "S -0.99 1.93 1.75", "Sn 0.74 3.08 0.48", "S 2.57 1.62 1.34", "S 2.93 -2.54 -1.63", "S 2.48 3.86 -1.30", "Sn 0.94 -3.52 -0.32", "S 4.39 0.70 -1.52", "Sn -4.67 -0.32 0.19", "S -0.97 3.86 -1.20", "Sn -2.82 2.84 0.32", "Sn -3.01 -3.57 0.22"], "next_states_found": [{"higher_by_eV": {"HSE06": 0.12}, "net_spin_μB": 2, "structure": "One Ag lies 0.10 Å along the normal from a site of Sn, with 6 S at 2.54 (×3), 2.56 and 2.65 (×2) Å. Of the host's atoms, these have drawn together: S–S from 3.66 to 2.01 Å. Of the host's atoms, these have drawn apart: S–Sn from 2.56 to 3.87 Å (×2). The sheet bends by 0.2 Å across the cell."}, {"higher_by_eV": {"HSE06": 0.46}, "net_spin_μB": 0, "structure": "One Ag lies on a site of Sn, with 6 S at 2.45 Å."}]}, {"charge": 0, "method": "HSE06", "net_spin_μB": 1, "structure": "One Ag lies on a site of Sn, with 6 S at 2.43 (×4) and 2.69 (×2) Å.", "largest_moments_μB": ["S 0.30", "S 0.30", "Ag 0.15"], "Bader_charges_e": ["Ag +0.61"], "one_electron_levels_in_the_gap_eV": {"HSE06": ["0.34: up, filled, 84% on S, 12% on Ag", "1.62: up, empty, 76% on S, 21% on Ag", "0.15: down, filled, 92% on S, 6% on Sn", "1.50: down, empty, 81% on S, 16% on Ag", "1.77: down, empty, 76% on S, 21% on Ag"], "r²SCAN+rVV10 with spin–orbit coupling": ["0.49: filled", "1.06 (×2): empty", "1.19: empty"]}, "nearest_atoms": ["Ag 0.00 0.00 0.00", "S 1.74 -1.05 1.34", "S -1.73 1.05 -1.34", "S -1.73 -1.05 1.34", "S 1.74 1.05 -1.34", "S 0.00 2.19 1.56", "S 0.00 -2.19 -1.56", "Sn -3.64 0.00 0.00", "Sn 3.64 0.00 0.00", "Sn -1.80 3.18 0.11", "Sn 1.81 3.18 0.11", "Sn 1.81 -3.18 -0.11", "Sn -1.81 -3.18 -0.11"], "next_states_found": [{"higher_by_eV": {"HSE06": 0.18}, "net_spin_μB": 1, "structure": "One S lies 0.29 Å outwards and 1.05 Å sideways from a site of S, with 1 S at 2.04 Å, 1 Ag at 2.52 Å and 1 Sn at 2.71 Å. From it, that site's other neighbours are 1 Sn at 3.98 Å. One Ag lies 0.25 Å along the normal from a site of Sn, with 5 S at 2.52 (×2), 2.55, 2.59 and 2.70 Å. From it, that site's other neighbours are 1 S at 3.08 Å. Those two sites are 2.56 Å apart. Of the host's atoms, these have drawn apart: S–Sn from 2.56 to 3.82 Å. The sheet bends by 0.2 Å across the cell."}]}, {"charge": -1, "method": "HSE06", "net_spin_μB": 0, "structure": "One Ag lies on a site of Sn, with 6 S at 2.41 (×4) and 2.99 (×2) Å. The sheet bends by 0.3 Å across the cell.", "Bader_charges_e": ["Ag +0.61"], "one_electron_levels_in_the_gap_eV": {"HSE06": ["0.02: filled, 93% on S, 6% on Sn", "0.08: filled, 92% on S, 8% on Sn", "0.21: filled, 92% on S, 6% on Sn", "0.71: filled, 87% on S, 9% on Ag", "2.11: empty, 74% on S, 23% on Ag"], "r²SCAN+rVV10 with spin–orbit coupling": ["0.08 (×2): filled", "0.29 (×2): filled", "0.87 (×2): filled", "1.54 (×2): empty"]}, "charge_correction_eV": 0.61, "nearest_atoms": ["Ag 0.00 0.00 0.00", "S -1.72 1.11 -1.27", "S 1.71 -1.11 1.28", "S -1.72 -1.11 1.28", "S 1.71 1.11 -1.28", "S 0.00 2.38 1.79", "S 0.00 -2.39 -1.79", "Sn -3.60 0.00 0.00", "Sn 3.60 0.00 0.00", "Sn 1.76 3.18 0.27", "Sn -1.76 3.18 0.28", "Sn -1.76 -3.18 -0.27", "Sn 1.76 -3.18 -0.27"], "next_states_found": [{"higher_by_eV": {"HSE06": 0.07}, "net_spin_μB": 2, "structure": "One Ag lies on a site of Sn, with 6 S at 2.58 Å."}, {"higher_by_eV": {"HSE06": 0.22}, "net_spin_μB": 0, "structure": "One Ag lies on a site of Sn, with 6 S at 2.42 (×2), 2.65 (×2) and 2.69 (×2) Å. Its moments are opposed (a broken-symmetry state), so this isn't a true gap between multiplets."}]}, {"charge": -2, "method": "HSE06", "net_spin_μB": 1, "structure": "One Ag lies on a site of Sn, with 6 S at 2.55 (×4) and 2.92 (×2) Å. The sheet bends by 0.2 Å across the cell.", "largest_moments_μB": ["Ag 0.27", "S 0.17", "S 0.17", "S 0.17", "S 0.17"], "Bader_charges_e": ["Ag +0.57"], "one_electron_levels_in_the_gap_eV": {"HSE06": ["0.05: up, filled, 92% on S, 6% on Sn", "0.12 (×2): up, filled, 92% on S, 8% on Sn", "0.29: up, filled, 92% on S, 6% on Sn", "0.99: up, filled, 83% on S, 14% on Ag", "1.23: up, filled, 77% on S, 20% on Ag", "0.00: down, filled, 91% on S, 7% on Sn", "0.12 (×3): down, filled, 92% on S, 8% on Sn", "0.17: down, filled, 91% on S, 8% on Sn", "0.24: down, filled, 93% on S", "0.31: down, filled, 91% on S, 7% on Sn", "1.11: down, filled, 81% on S, 15% on Ag", "2.50: down, empty, 69% on S, 27% on Ag"], "r²SCAN+rVV10 with spin–orbit coupling": ["0.02 (×3): filled", "0.09 (×3): filled", "0.13 (×5): filled", "0.17: filled", "0.22: filled", "0.38 (×2): filled", "1.20: filled", "1.31: filled", "1.40: filled"]}, "charge_correction_eV": 2.43, "nearest_atoms": ["Ag 0.00 0.00 0.00", "S 1.83 1.13 -1.37", "S -1.83 1.13 -1.37", "S 1.83 -1.13 1.37", "S -1.83 -1.13 1.37", "S 0.00 2.37 1.69", "S 0.00 -2.38 -1.69", "Sn -3.58 0.00 0.00", "Sn 3.58 0.00 0.00", "Sn -1.77 3.13 0.16", "Sn 1.77 3.13 0.16", "Sn 1.77 -3.13 -0.15", "Sn -1.77 -3.13 -0.15"]}], "lowest_neutral_shapes_of_the_search": [{"method": "r²SCAN+rVV10, roughly, in the small cell", "above_the_lowest_eV": 0.0, "net_spin_μB": 1, "structure": "One Ag lies on a site of Sn, with 6 S at 2.45 (×3), 2.46 and 2.67 (×2) Å."}, {"method": "r²SCAN+rVV10, roughly, in the small cell", "above_the_lowest_eV": 0.74, "net_spin_μB": 1, "structure": "One S lies 0.29 Å outwards and 1.03 Å sideways from a site of S, with 1 S at 2.06 Å, 1 Ag at 2.54 Å and 1 Sn at 2.71 Å. From it, that site's other neighbours are 1 Sn at 3.92 Å. One Ag lies 0.27 Å along the normal and 0.06 Å sideways from a site of Sn, with 5 S at 2.52, 2.54 (×2), 2.58 and 2.66 Å. From it, that site's other neighbours are 1 S at 3.07 Å. Those two sites are 2.57 Å apart. Of the host's atoms, these have drawn apart: S–Sn from 2.57 to 3.78 Å."}, {"method": "r²SCAN+rVV10, roughly, in the small cell", "above_the_lowest_eV": 1.3, "net_spin_μB": 1, "structure": "One Ag lies 1.45 Å along the normal and 0.73 Å sideways from a site of Sn, with 4 S at 2.33, 2.37, 2.56 and 2.72 Å and 2 Sn at 3.34 Å. From it, that site's other neighbours are 2 S at 3.28 and 4.23 Å. Of the host's atoms, these have drawn together: S–S from 3.61 to 2.13 Å. The sheet bends by 0.2 Å across the cell."}], "run_times": ["r²SCAN+rVV10 single point in our DFT code (36 atoms): 12 s on 4 vCPUs (AMD EPYC).", "r²SCAN+rVV10 rough relaxations of the search, up to eight in turn, in our DFT code, 18 runs (36 atoms): 42 to 1,055 s each on 4 vCPUs (AMD EPYC, Intel Xeon).", "relaxations with a learned potential, and not DFT (36 atoms): 10 s on one shared H100.", "relaxations with the learned potential PET-MAD, and not DFT (36 atoms): 57 s on 16 vCPUs (Intel Xeon).", "r²SCAN+rVV10 single point in our DFT code, 7 runs (108 atoms): 25 to 134 s each on 16 vCPUs (AMD EPYC, Intel Xeon).", "r²SCAN+rVV10 relaxation in our DFT code, 9 runs (108 atoms): 47 to 189 s each on 16 vCPUs (AMD EPYC, Intel Xeon).", "HSE06 single point in our DFT code (108 atoms): 14 s on one H100.", "HSE06 relaxation in our DFT code, 17 runs (108 atoms): 11 to 34 s each on one H200.", "HSE06 search for a lower electronic state in our DFT code, 5 runs (108 atoms): 24 to 30 s each on one H200.", "r²SCAN+rVV10 search for a lower electronic state in our DFT code, 6 runs (108 atoms): 116 to 227 s each on 16 vCPUs (AMD EPYC, Intel Xeon).", "screened hybrid single point in our DFT code (108 atoms): 26 s on one H200.", "screened hybrid single point with a search for a lower electronic state in our DFT code, 5 runs (108 atoms): 33 to 80 s each on one H200.", "rev-vdW-DF2 single point in our DFT code (108 atoms): 23 s on 16 vCPUs (AMD EPYC).", "rev-vdW-DF2 relaxation with a search for a lower electronic state in our DFT code, 5 runs (108 atoms): 44 to 146 s each on 16 vCPUs (AMD EPYC).", "r²SCAN+rVV10 spin–orbit single point in our DFT code (108 atoms): 13 s on one H200.", "r²SCAN+rVV10 spin–orbit single point with a search for a lower electronic state in our DFT code, 5 runs (108 atoms): 14 to 23 s each on one H200.", "r²SCAN+rVV10 single point in our DFT code (192 atoms): 11 s on one H200.", "r²SCAN+rVV10 relaxation in our DFT code, 5 runs (192 atoms): 13 to 36 s each on one H200.", "HSE06 search for a lower electronic state in our DFT code (108 atoms): 1,686 s on 16 vCPUs (AMD EPYC)."]}